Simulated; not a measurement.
{"formula": "LiCaAlH6", "space_group": "P-31c", "property": "effective masses", "method": {"name": "r²SCAN without spin–orbit coupling or phonons, as the bare bands' conductivity masses, averaged over each edge's carriers at 300 K", "program": "The DFT code and BoltzTraP2 26.3.1", "known_error": "In our tests against HSE06 with spin–orbit coupling, r²SCAN's mean masses were 8% off for the electrons of 12 semiconductors and 13% off for the holes of nine, which were mostly too light."}, "notes": ["A carrier's mass is the harmonic mean over directions.", "The distance to the next band is the least at one k-point, among the states within 0.1 eV of the edge.", "Coordinates of k are in the reciprocal axes of the conventional cell.", "The remaining notes are on the crystal's structure and ground state.", "The gap in r²SCAN is typically 20 to 30% too narrow, by our tests."], "values": {"electron_mass_mₑ": 0.54, "electron_masses_by_direction_mₑ": {"in the ab plane": 0.94, "along c": 0.29}, "electron_density_of_states_mass_mₑ": 0.62, "effective_density_of_conduction_states_at_300_K_per_cm3": 1.2e+19, "conduction_bottom_at": "Γ", "distance_to_the_next_conduction_band_eV": 1.06, "hole_mass_mₑ": 0.94, "hole_masses_by_direction_mₑ": {"in the ab plane": 0.99, "along c": 0.85}, "hole_density_of_states_mass_mₑ": 1.5, "effective_density_of_valence_states_at_300_K_per_cm3": 4.4e+19, "valence_top_at": "near k = (0.67, −0.33, 0.06)", "distance_to_the_next_valence_band_eV": 0.72}, "structure": {"cell": {"a": 4.795, "c": 9.342}, "sites": [["Li", "2c", "1/3", "2/3", 0.25], ["Ca", "2b", 0, 0, 0], ["Al", "2d", "2/3", "1/3", 0.25], ["H", "12i", 0.026, 0.3835, 0.6436]], "relaxed_in": "r²SCAN", "starting_structure": "a calculated one from the Alexandria database"}, "ground_state": {"method": "r²SCAN", "program": "dft", "energy_above_hull_meV_per_atom": 10, "magnetic_order": "none"}, "run_times": {"this_property": ["r²SCAN single point with band energies, 2 runs (18 atoms, 75 k-points): 6 s (bands at 44 k-points) and 8 s (bands at 1 k-point) on 4 vCPUs (Intel Xeon).", "r²SCAN single point with band energies, 5 runs (18 atoms, 75 k-points): from 3 s (bands at 68 k-points) to 12 s (bands at 244 k-points) on 16 vCPUs, summing to 29 s.", "BoltzTraP2, band interpolation and Boltzmann transport (18 atoms, 5 bands, 546 irreducible k-points): 36 s on 4 vCPUs (AMD EPYC).", "Together these used 11 vCPU-minutes."]}}